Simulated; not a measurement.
{"material": "GaN with Mg on 8.33% of the cation sites and Si on 8.33% of the cation sites, as a (0001) film at +2% biaxial strain", "series": ["GaN with 4 Mg on cation sites and 4 X on cation sites, in a cell of 48 formula units, as a film at +2% strain: the element X changes", "GaN with 4 Mg on cation sites and 4 Si on cation sites, in a cell of 48 formula units, as a film: the strain changes", "GaN with 4 X on cation sites and 4 Si on cation sites, in a cell of 48 formula units, as a film at +2% strain: the element X changes", "GaN with n Mg on cation sites and n Si on cation sites, in a cell of 48 formula units, as a film at +2% strain: the number n changes"], "method": "Plane-wave PAW DFT in our DFT code, with static nuclei, in a neutral periodic cell of 48 formula units, Ga40Mg4Si4N48. Structures were searched with the learned potential PET-MAD, which also proposed the steps, and relaxed on r²SCAN+rVV10's forces at the k-point (¼, ¼, ¼). Values in r²SCAN, PBEsol and LDA are each relaxed again in that functional, on its own lattice, and HSE06's are single points on the r²SCAN+rVV10 structures. Energies, gaps and charges are taken on four k-points that include Γ, after a search for lower electronic states, which also tries spin in the main method, and in the others if the gap is narrow. A gap is between the last filled and the first empty level there, a defect's included. The smooth cutoff is centred at 570 eV, or 510 eV in HSE06. The film is a bulk cell with no surfaces, whose plane is held at this strain from the same composition's stress-free wurtzite phase (positive is tensile). Its height is free. The cations are in one fixed quasi-random arrangement. Coordinations are Hoppe's effective ones, with their weighted bond lengths. The dopants' and vacancies' sites aren't searched again in the reversed state, so it can differ in energy. Uniform reversal is a climbing elastic band on which the columns of atoms along c are held in step. The atoms are otherwise free. A barrier is its top over the starting state. That top wasn't tested for a second unstable direction, so a lower way may lie beside it. The polarisation is half the charge that a reversal moves along c, by Berry phases. Those phases, and the images' and the reversed state's energies, are at (¼, ¼, ¼). The steepest slope is the field along c at which the band's own path would run downhill throughout. Nothing is relaxed in a field, so it only estimates the intrinsic coercive field. Real films switch by nuclei and moving walls, at lower fields. The free path holds no atoms, and its barrier depends on the cell's size. It was searched with PET-MAD, on which its way between the saddles rests. The other methods have only the saddle that is highest in the main one.", "known_errors": ["The checks against measurements give mean differences, for r²SCAN+rVV10 unless another method is named. Our marks were set beforehand. A value's is in brackets, and changes between compositions or stresses have to be within 50% of their size, with 80% going the right way.", "The polarisation, against the remanent one of AlScN, AlBN, AlYN, AlGdN, GaScN and ZnMgO films: 7% off on 15 values (mark 10%); the changes are 37% off; 6 of 6 go the right way. This met our marks.", "The steepest slope of a uniform reversal's energy against its polarisation, in stress-free cells, against alloy films' coercive fields: 4.0 times as large on 9 values (mark 50%). This missed our marks. In clamped AlScN it's 6 times. Films switch by nuclei and moving walls.", "That slope's relative changes, against those of coercive fields: the changes are 39% off; 12 of 14 go the right way. This met our marks.", "Barriers have no measured values. Other dopants weren't checked, nor the effects of vacancies.", "VASP's r²SCAN+rVV10 differs by 1% on 6 barriers (of 228 meV per formula unit on average).", "In undoped crystals, on 24 barriers (of 409 meV per formula unit on average), the differences from the RPA are 3% for r²SCAN+rVV10, 4% for r²SCAN, 8% for PBEsol, 4% for LDA and 2% for HSE06.", "The free path is searched twice, the second time harder, and the lower sound one is kept. ", "Our DFT code warns that the Berry phases' mesh is coarse, but 2×2×4 k-points changed 7 polarisations by 0.2% at most.", "Another quasi-random arrangement of the dopants changed 12 uniform barriers by 4% on average, and 19 meV per formula unit at most."], "starting_state": {"r²SCAN+rVV10": {"a_A": 3.233, "c_A": 5.106, "c_over_a": 1.579, "mean_u": 0.382, "least_and_most_buckling_of_a_column_A": [0.53, 0.69], "volume_per_cation_site_A3": 23.11, "by_element": {"Ga": {"coordination": 3.9, "bond_A": 1.959, "bader_charge_e": 1.66}, "Mg": {"coordination": 4.0, "bond_A": 2.054, "bader_charge_e": 1.7}, "Si": {"coordination": 3.9, "bond_A": 1.797, "bader_charge_e": 3.12}, "N": {"coordination": 3.8, "bond_A": 1.943, "bader_charge_e": -1.78}}, "mean_stress_in_the_plane_GPa": 8.0}, "gap_eV": {"r²SCAN+rVV10": 2.14, "HSE06": 3.01}}, "uniform_reversal": {"by the layered hexagonal structure": {"motion": "Each buckled layer flattens, and buckles the other way.", "barrier_meV_per_formula_unit": {"r²SCAN+rVV10": 444.7, "r²SCAN": 446.8, "PBEsol": 420.1, "LDA": 435.9, "HSE06": 452.9}, "polarisation_uC_per_cm2": {"r²SCAN+rVV10": 127.3, "r²SCAN": 126.9, "PBEsol": 127.0, "LDA": 129.4}, "steepest_slope_as_a_field_there_and_back_MV_per_cm": {"r²SCAN+rVV10": [36.2, 35.1], "r²SCAN": [36.5, 35.5], "PBEsol": [34.2, 33.2], "LDA": [35.9, 34.7]}, "reversed_state's_energy_meV_per_formula_unit": {"r²SCAN+rVV10": 2.1, "r²SCAN": 2.2, "PBEsol": 2.0, "LDA": 2.0}, "r²SCAN+rVV10": {"anions'_mean_travel_against_the_cations_A": 1.205, "effective_charge_of_an_anion_over_that_travel_e": -3.05, "images": {"charge_switched_uC_per_cm2": [0.0, 6.6, 19.4, 38.2, 62.1, 91.9, 126.7, 164.0, 195.9, 220.0, 238.0, 249.0, 254.7], "energy_meV_per_formula_unit": [0.0, 18.5, 74.3, 167.9, 288.0, 398.5, 445.3, 393.3, 274.2, 156.9, 69.0, 18.9, 2.1], "largest_force_left_eV_per_A": 0.03}}, "top": {"r²SCAN+rVV10": {"a_A": 3.233, "c_A": 4.777, "c_over_a": 1.478, "mean_u": 0.5, "least_and_most_buckling_of_a_column_A": [-0.01, 0.01], "volume_per_cation_site_A3": 21.62, "by_element": {"Ga": {"coordination": 3.3, "bond_A": 1.895, "bader_charge_e": 1.7}, "Mg": {"coordination": 3.7, "bond_A": 2.0, "bader_charge_e": 1.7}, "Si": {"coordination": 3.6, "bond_A": 1.773, "bader_charge_e": 3.13}, "N": {"coordination": 3.3, "bond_A": 1.885, "bader_charge_e": -1.82}}, "mean_stress_in_the_plane_GPa": -9.3}, "gap_eV": {"r²SCAN+rVV10": 2.07, "HSE06": 2.9}}}}, "lowest_free_path_found": {"search": "PET-MAD relaxed 10 paths, towards 1 reversed state. The one that was kept, by its r²SCAN+rVV10 top, began as the route by the layered hexagonal structure, taken by single columns. It has 20 high summits in PET-MAD, of which r²SCAN+rVV10 refined 1.", "barrier_meV_per_formula_unit": {"r²SCAN+rVV10": 97.6, "r²SCAN": 92.8, "PBEsol": 91.7, "LDA": 97.5, "HSE06": 91.1}, "r²SCAN+rVV10": {"barrier_eV_per_cell": 4.68, "barrier_over_the_lowest_uniform_one": 0.22, "columns_at_the_top": {"under a fifth of the way": 13, "on their way": 1, "over four fifths of the way": 10}}, "top": {"r²SCAN+rVV10": {"a_A": 3.233, "c_A": 5.175, "c_over_a": 1.601, "mean_u": 0.4836, "least_and_most_buckling_of_a_column_A": [-0.7, 0.72], "volume_per_cation_site_A3": 23.42, "by_element": {"Ga": {"coordination": 3.9, "bond_A": 1.952, "bader_charge_e": 1.66}, "Mg": {"coordination": 4.0, "bond_A": 2.048, "bader_charge_e": 1.7}, "Si": {"coordination": 4.0, "bond_A": 1.791, "bader_charge_e": 3.12}, "N": {"coordination": 3.8, "bond_A": 1.936, "bader_charge_e": -1.79}}, "mean_stress_in_the_plane_GPa": 6.2}, "gap_eV": {"r²SCAN+rVV10": 2.03, "HSE06": 2.89}}}, "changes": {"from": "GaN with Mg on 8.33% of the cation sites and Si on 8.33% of the cation sites, as a (0001) film at 0% biaxial strain", "the barrier to uniform reversal by the layered hexagonal structure, in meV per formula unit": {"r²SCAN+rVV10": -99.1, "r²SCAN": -92.1, "PBEsol": -95.6, "LDA": -101.9, "HSE06": -94.7, "methods_agree_on_the_sign": "yes"}, "the barrier on the lowest free path found, in meV per formula unit": {"r²SCAN+rVV10": -9.9, "r²SCAN": -9.0, "PBEsol": -9.4, "LDA": -10.3, "HSE06": -8.4, "methods_agree_on_the_sign": "yes"}, "the polarisation that reverses by the layered hexagonal structure, in μC/cm²": {"r²SCAN+rVV10": -7.6, "r²SCAN": -7.4, "PBEsol": -7.5, "LDA": -7.8, "methods_agree_on_the_sign": "yes"}}, "r²SCAN+rVV10_structure_at_the_top_by_the_layered_hexagonal_structure": {"cell_A": [[9.699, 0.0, 0.0], [0.0, 11.199, 0.0], [0.0, 0.0, 9.555]], "fractional_positions": {"Ga": "0.0038 0.9993 0.9782; 0.1694 0.2460 0.9769; 0.9993 0.1693 0.2225; 0.1724 0.4209 0.2147; 0.9974 0.9988 0.4636; 0.1680 0.2559 0.4643; 0.9982 0.1667 0.7189; 0.1600 0.4100 0.7258; 0.0010 0.4999 0.9759; 0.1660 0.7533 0.9542; 0.0041 0.6653 0.2235; 0.1704 0.9117 0.2359; 0.0021 0.4994 0.4641; 0.1692 0.7439 0.4872; 0.9977 0.6661 0.7180; 0.1638 0.9205 0.7057; 0.3329 0.9985 0.9797; 0.4957 0.2518 0.9563; 0.3375 0.1677 0.2378; 0.4971 0.4231 0.2147; 0.5001 0.2560 0.4845; 0.3322 0.1610 0.7038; 0.3319 0.4991 0.9298; 0.5014 0.7486 0.9564; 0.5002 0.9101 0.2216; 0.4995 0.7441 0.4841; 0.5027 0.9196 0.7198; 0.8340 0.2542 0.9743; 0.6619 0.1717 0.2067; 0.6656 0.0000 0.4636; 0.8296 0.2478 0.4659; 0.6669 0.1640 0.7337; 0.8353 0.4167 0.7166; 0.6670 0.5012 0.9590; 0.8351 0.7474 0.9804; 0.8301 0.9174 0.2072; 0.6630 0.5007 0.4795; 0.8326 0.7535 0.4609; 0.6747 0.6709 0.7179; 0.8342 0.9183 0.7356", "Mg": "0.3363 0.9974 0.4624; 0.5033 0.4149 0.7257; 0.3329 0.6718 0.7356; 0.6638 0.0004 0.9778", "Si": "0.3366 0.6616 0.2069; 0.3323 0.5024 0.5085; 0.8312 0.4190 0.2250; 0.6639 0.6613 0.2229", "N": "0.0003 0.9984 0.2225; 0.1688 0.2542 0.2238; 0.0001 0.1695 0.4609; 0.1795 0.4272 0.4690; 0.9984 0.0030 0.7193; 0.1646 0.2464 0.7174; 0.9988 0.1679 0.9804; 0.1676 0.4158 0.9692; 0.9917 0.4925 0.2250; 0.1854 0.7394 0.2218; 0.9989 0.6660 0.4554; 0.1600 0.9086 0.4644; 0.9983 0.4997 0.7155; 0.1573 0.7539 0.7205; 0.0035 0.6651 0.9861; 0.1670 0.9159 0.9775; 0.3342 0.0003 0.2229; 0.4987 0.2587 0.2238; 0.3332 0.1739 0.4708; 0.4864 0.4284 0.4744; 0.3334 0.9951 0.7198; 0.4996 0.2426 0.7175; 0.3339 0.1652 0.9709; 0.4982 0.4211 0.9651; 0.3336 0.5122 0.2287; 0.4967 0.7286 0.2207; 0.3344 0.6530 0.4721; 0.5075 0.9057 0.4550; 0.3231 0.4969 0.7096; 0.5115 0.7515 0.7212; 0.3321 0.6634 0.9701; 0.4932 0.9089 0.9863; 0.6658 0.0033 0.2199; 0.8310 0.2635 0.2197; 0.6637 0.1684 0.4672; 0.8308 0.4171 0.4429; 0.6688 0.9995 0.7208; 0.8330 0.2533 0.7208; 0.6663 0.1767 0.9726; 0.8328 0.4215 0.9986; 0.6755 0.5029 0.2231; 0.8213 0.7436 0.2197; 0.6671 0.6644 0.4375; 0.8319 0.9173 0.4692; 0.6766 0.5065 0.7168; 0.8363 0.7511 0.7216; 0.6655 0.6647 0.0033; 0.8402 0.9122 0.9732"}}, "run_times": ["one route's r²SCAN+rVV10 relaxations and elastic bands in our DFT code, with starts and steps from PET-MAD (96 atoms): 656 s on 8 vCPUs (AMD EPYC 9755).", "a search for paths with PET-MAD, and its r²SCAN+rVV10 saddles in our DFT code, 2 runs (96 atoms): 2,524 to 7,562 s each on 16 vCPUs (AMD EPYC 9755).", "r²SCAN+rVV10 single points in our DFT code, with a search for lower electronic states and Bader charges (96 atoms): 463 s on 8 vCPUs (AMD EPYC 9755).", "the phases, bands and saddle relaxed again in r²SCAN, in our DFT code, with steps from PET-MAD (96 atoms): 554 s on 8 vCPUs (AMD EPYC 9755).", "r²SCAN single points in our DFT code, with a search for lower electronic states (96 atoms): 121 s on 8 vCPUs (AMD EPYC 9755).", "the phases, bands and saddle relaxed again in PBEsol, in our DFT code, with steps from PET-MAD (96 atoms): 587 s on 8 vCPUs (AMD EPYC 9755).", "PBEsol single points in our DFT code, with a search for lower electronic states (96 atoms): 71 s on 8 vCPUs (AMD EPYC 9755).", "the phases, bands and saddle relaxed again in LDA, in our DFT code, with steps from PET-MAD (96 atoms): 447 s on 8 vCPUs (AMD EPYC 9755).", "LDA single points in our DFT code, with a search for lower electronic states (96 atoms): 80 s on 8 vCPUs (AMD EPYC 9755).", "HSE06 single points in our DFT code, with a search for lower electronic states (96 atoms): 33 s on one H100.", "r²SCAN+rVV10 single points in our DFT code, with a search for lower electronic states and Berry phases (96 atoms): 229 s on 8 vCPUs (AMD EPYC 9755).", "r²SCAN single points in our DFT code, with a search for lower electronic states and Berry phases (96 atoms): 274 s on 8 vCPUs (AMD EPYC 9755).", "PBEsol single points in our DFT code, with a search for lower electronic states and Berry phases (96 atoms): 148 s on 8 vCPUs (AMD EPYC 9755).", "LDA single points in our DFT code, with a search for lower electronic states and Berry phases (96 atoms): 131 s on 8 vCPUs (AMD EPYC 9755)."]}